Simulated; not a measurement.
{"formula": "CdPt3O6", "space_group": "Cmmm", "property": "effective masses", "method": {"name": "r²SCAN without spin–orbit coupling or phonons, as the bare bands' conductivity masses, averaged over each edge's carriers at 300 K", "program": "The DFT code and BoltzTraP2 26.3.1"}, "notes": ["A carrier's mass is the harmonic mean over directions.", "The distance to the next band is the least at one k-point, among the states within 0.1 eV of the edge.", "Spin–orbit coupling on its heavy atoms can change the masses markedly.", "Values are capped at 50 mₑ. A heavier mass is only rough, and the interpolation's noise can make it far too light.", "Coordinates of k are in the reciprocal axes of the conventional cell.", "The remaining notes are on the crystal's structure and ground state.", "The gap of an oxide of Zn, Cd, In or tetravalent Sn in r²SCAN is often half the real one."], "caution": "Some of these results are doubtful; see the notes after them.", "values": {"electron_mass_mₑ": 2.8, "electron_masses_by_direction_mₑ": {"along c": 1.9, "along a": 3.6, "along b": 4.1}, "electron_density_of_states_mass_mₑ": 4.7, "effective_density_of_conduction_states_at_300_K_per_cm3": 2.5e+20, "conduction_bottom_at": "near k = (0, 0.76, 0.5)", "distance_to_the_next_conduction_band_eV": 0.07, "hole_mass_mₑ": 0.87, "hole_masses_by_direction_mₑ": {"along c": 0.29, "along b": 35, "along a": "over 50"}, "hole_density_of_states_mass_mₑ": 6.3, "effective_density_of_valence_states_at_300_K_per_cm3": 4e+20, "valence_top_at": "near k = (0, 0.76, 0.5)", "distance_to_the_next_valence_band_eV": 1.06}, "structure": {"cell": {"a": 7.224, "b": 10.195, "c": 3.188}, "sites": [["Cd", "2a", 0, 0, 0], ["Pt", "2b", 0.5, 0, 0], ["Pt", "4f", 0.25, 0.25, 0.5], ["O", "4j", 0, 0.1624, 0.5], ["O", "8p", 0.2061, 0.3705, 0]], "relaxed_in": "r²SCAN", "starting_structure": "a calculated one from the Materials Project"}, "ground_state": {"method": "r²SCAN", "program": "dft", "energy_above_hull_meV_per_atom": 0, "magnetic_order": "none"}, "notes_on_the_results": {"notes": ["Holes, whose edge lies at a point near k = (0, 0.76, 0.5): 0.29 mₑ along c, 34.8 along b and 80 along a, with a harmonic mean of 0.87. Their density-of-states mass, with all bands and valleys, is 6.33 mₑ. At the edge's own wavevector, the next band lies 1.42 eV lower. Among the states within 0.1 eV of the edge, that vertical distance falls to about 1.06 eV.", "HSE06 puts the conduction bottom at zone-boundary point k = (0, 1, 0.5), so the electrons' masses may differ from these.", "HSE06 puts the valence top at zone-boundary point k = (0, 1, 0.5), so the holes' masses may differ from these.", "The gap of these bands, 0.43 eV, is well under HSE06's with spin–orbit coupling, 1.11, so a light band's mass is probably too light."], "on_the_method": {"known_error": "These bands' gap is far from HSE06's, which our tests don't cover, and a light band's mass can then be off by a factor of two or more."}}, "run_times": {"this_property": ["r²SCAN single point with band energies, 3 runs (10 atoms, 180 k-points): from 9 s (bands at 1 k-point) to 17 s (bands at 121 k-points) on 4 vCPUs (AMD EPYC), summing to 38 s.", "r²SCAN single point with band energies, 4 runs (10 atoms, 180 k-points): from 9 s (bands at 261 k-points) to 11 s (bands at 320 k-points) on 16 vCPUs (AMD EPYC), summing to 41 s.", "BoltzTraP2, band interpolation and Boltzmann transport (10 atoms, 3 bands, 685 irreducible k-points): 37 s on 4 vCPUs (AMD EPYC).", "Together these used 16 vCPU-minutes."]}}